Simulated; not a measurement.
{"formula": "NbMoRu", "space_group": "P4/nmm", "property": "optical response and colour of a metal", "method": {"name": "r²SCAN", "program": "dft", "known_error": "In our tests on 21 metals, its reflectance near 633 nm missed the measured one by 4 percentage points in the median, but by 19 to 28 in copper, TiN and AuAl₂, and in an earlier test by 38 in VN."}, "notes": ["The spectrum is that of independent particles, without local fields or spin–orbit coupling. The free electrons' damping isn't calculated, but taken as 0.1 eV. The transitions between bands are smeared by 0.1 eV, and their lifetimes, which would smooth peaks and dips, are left out.", "A reflectance is a flat surface's at normal incidence, and the colour is that of its mirror reflection in daylight. They and ε are means over polarisations. The film is free-standing and has that mean ε, and the sunlight is AM1.5G. The sphere is far smaller than the wavelength, and a value for a range is a mean over photon energy.", "The lowest plasmon is taken as the first energy at which ε₁ rises through zero with an ε₂ under 2, or under 5 if that zero is sharp. The strongest peak of energy loss can lie far higher. Over 8 eV ε₁ often grazes zero, so the plasmon can be many eV wide, and another zero could have counted. Its energy hasn't been tested against measurement."], "values": {"unscreened_plasma_energy_of_free_electrons_eV": 4.61, "least_unscreened_plasma_energy_over_polarisations_eV": 4.19, "polarisation_of_plasmon_and_onset": "across c", "lowest_plasmon_eV": 11.17, "interband_onset_eV": null, "reflectance_percent": {"450 nm": 64, "550 nm": 64, "633 nm": 66, "650 nm": 66}, "permittivity_at_633_nm": {"ε1": -0.32, "ε2": 47}, "interband_ε2": {"0.5 eV": 69, "0.75 eV": 55, "1 eV": 58, "1.25 eV": 43, "1.5 eV": 53, "2 eV": 46, "3 eV": 25, "5 eV": 17}, "plasmonic_quality_−ε1/ε2_at_633_nm": 0.01, "colour_CIELAB": {"L*": 84, "a*": 2, "b*": 1, "C*": 2}, "sunlight_absorbed_by_an_opaque_piece_percent": 35, "daylight_through_a_10_nm_film_percent": 10, "width_of_hyperbolic_range_eV": 0.0, "absorption_of_a_small_sphere_in_water_um2_per_um3": {"400 to 700 nm": 7.8, "700 to 1350 nm": 2.6}, "mean_interband_ε2_from_800_to_2500_nm": 54}, "structure": {"origin_choice": 2, "cell": {"a": 3.164, "c": 9.521}, "sites": [["Nb", "2c", 0.25, 0.25, 0.2402], ["Mo", "2c", 0.25, 0.25, 0.5773], ["Ru", "2c", 0.25, 0.25, 0.9028]], "relaxed_in": "r²SCAN", "starting_structure": "a calculated one from the Alexandria database"}, "ground_state": {"method": "r²SCAN", "program": "dft", "energy_above_hull_meV_per_atom": 107, "magnetic_order": "none"}, "notes_on_the_results": {"notes": ["The free electrons' plasma energy is 4.61 eV (4.8 across c and 4.2 along c). The plasmon is given for light polarised across c, where the crystal conducts best. That polarisation's ε₁ first rises through zero at 0.87 eV, but with an ε₂ of 60 that is too damped to count as a plasmon. The lowest zero that is sharp, or has little loss, is the plasmon at 11.17 eV.", "For light polarised across c, the ε₂ of the transitions between bands is already over 1 at 0.3 eV, the lowest energy that is looked at, so no onset is given. A clear window, in which it stays under 1 just above the plasmon, is looked for only where the plasmon lies under 5 eV.", "At 633 nm, by axis, ε is −0.66 + 54i across c and 0.36 + 34i along c. Depending on the polarisation, it reflects 68% across c and 62% along c, a contrast of 6 points.", "The absorption of a small sphere of it in water has no strong, clear peak between 0.5 and 5 eV, but rises to 29 μm² per μm³ by 5 eV. The sphere's plasmon needs ε₁ near −3.5 and a small ε₂.", "From 2.18 eV to 2.81 eV, ε₁ is negative for one polarisation and positive for another, and that is the widest of several such stretches. But to count as hyperbolic it has to be larger in size than ε₂ in both, and no such range is 0.05 eV wide. Within that stretch it comes nearest at 2.44 eV, where ε is −8.2 + 35i across c and 6.0 + 26i along c."]}, "run_times": {"this_property": ["r²SCAN single point with independent-particle optics (6 atoms, 588 k-points, 147-point k-mesh for the optics, 105 bands, k·p interpolation between the k-points): 84 s on 4 vCPUs (Intel Xeon)."]}}